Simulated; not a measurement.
{"formula": "Ca4Sb2O", "space_group": "I4/mmm", "property": "Seebeck coefficient against doping and temperature", "of": {"carriers": "holes"}, "method": {"name": "Boltzmann equation at a constant relaxation time, on r²SCAN's bands with spin–orbit coupling and without rVV10", "program": "The DFT code and BoltzTraP2 26.3.1", "known_error": "In our only tests with gaps over 1 eV in r²SCAN, on three oxides and TiCoSb, whose gaps reach 2.2 eV, it fell short of all 14 measured coefficients, typically by a third. Our checks add no k-points between the lines that a note describes, so a value can occasionally be off by several times what they show, above all where many bands cross near an edge, as in a supercell."}, "notes": ["Each mass is that of one parabolic band with as many holes and the same conductivity or Seebeck coefficient.", "The values without an axis are for grains of all orientations side by side.", "While one sign of carrier conducts, the coefficient depends on how the relaxation time changes with energy, and not on its length. The second set of values has scattering in proportion to the density of states, which in doped crystals missed measurements by more, nearly always falling short, and sometimes had the wrong sign.", "The highest power factor is sought among the dopings of 10¹⁷ to 10²¹ per cm³ that give the coefficient the carriers' own sign, and leave the Fermi level within 0.5 eV of the gap.", "Doping only moves the Fermi level in the static crystal's bands, which is crude at 10²¹ per cm³. Phonon drag and polarons are left out, and whether the crystal can be so doped or so heated isn't calculated.", "The remaining notes are on the crystal's structure and ground state.", "The gap in r²SCAN+rVV10 is typically 20 to 30% too narrow, by our tests.", "With spin–orbit coupling a gap in r²SCAN+rVV10 is usually too narrow, so it needn't be nearer the real one than the gap without."], "values": {"net_doping_per_cm3": [1e+18, 1e+19, 1e+20, 1e+21], "seebeck_coefficient_microvolt_per_K": {"300 K": [428, 237, 85, 23], "600 K": [524, 328, 151, 46], "900 K": [579, 387, 201, 70]}, "seebeck_coefficient_with_scattering_by_density_of_states_microvolt_per_K": {"300 K": [366, 182, 47, -1], "600 K": [462, 267, 95, -1], "900 K": [504, 319, 134, 6]}, "seebeck_coefficient_by_axis_microvolt_per_K": {"a": {"300 K": [426, 235, 85, 24], "600 K": [524, 328, 152, 49], "900 K": [579, 388, 203, 75]}, "c": {"300 K": [435, 241, 85, 18], "600 K": [525, 329, 148, 37], "900 K": [578, 382, 194, 55]}}, "conductivity_over_relaxation_time_1e18_per_ohm_m_s": {"300 K": [0.069, 0.68, 6.1, 36], "600 K": [0.062, 0.61, 5.6, 35], "900 K": [0.055, 0.54, 5.0, 33]}, "conductivity_over_relaxation_time_by_axis_1e18_per_ohm_m_s": {"a": {"300 K": [0.078, 0.76, 6.7, 42], "600 K": [0.068, 0.68, 6.2, 40], "900 K": [0.061, 0.6, 5.6, 38]}, "c": {"300 K": [0.052, 0.53, 4.8, 25], "600 K": [0.048, 0.48, 4.4, 24], "900 K": [0.042, 0.42, 3.9, 23]}}, "undoped_seebeck_coefficient_microvolt_per_K": {"600 K": -195, "900 K": -134}, "undoped_seebeck_coefficient_with_scattering_by_density_of_states_microvolt_per_K": {"600 K": -590, "900 K": -409}, "undoped_seebeck_coefficient_by_axis_microvolt_per_K": {"a": {"600 K": -302, "900 K": -209}, "c": {"600 K": 382, "900 K": 266}}, "undoped_conductivity_over_relaxation_time_1e18_per_ohm_m_s": {"600 K": 0.00011, "900 K": 0.0062}, "undoped_conductivity_over_relaxation_time_by_axis_1e18_per_ohm_m_s": {"a": {"600 K": 0.00013, "900 K": 0.0079}, "c": {"600 K": 5e-05, "900 K": 0.0029}}, "undoped_carriers_of_each_sign_per_cm3": {"600 K": 680000000000000.0, "900 K": 4.5e+16}, "fermi_level_below_the_valence_band_top_eV": {"300 K": [-0.06, 0.01, 0.12, 0.42], "600 K": [-0.18, -0.06, 0.1, 0.41], "900 K": [-0.33, -0.15, 0.05, 0.39]}, "conductivity_mass_in_electron_masses": {"300 K": [0.41, 0.41, 0.46, 0.77], "600 K": [0.46, 0.46, 0.5, 0.8], "900 K": [0.52, 0.52, 0.56, 0.85]}, "seebeck_mass_in_electron_masses": {"300 K": [0.6, 0.61, 0.64, 0.75], "600 K": [0.64, 0.64, 0.66, 0.77], "900 K": [0.67, 0.67, 0.69, 0.8]}, "highest_power_factor_over_relaxation_time_1e10_W_per_m_K2_s": {"300 K": 4.8, "600 K": 13, "900 K": 22}, "doping_at_that_power_factor_per_cm3": {"300 K": 4e+19, "600 K": 1e+20, "900 K": 2e+20}, "seebeck_coefficient_at_that_power_factor_microvolt_per_K": {"300 K": 134, "600 K": 139, "900 K": 145}, "gap_of_these_bands_eV": 1.07}, "structure": {"cell": {"a": 4.668, "c": 16.212}, "sites": [["Ca", "4c", 0, 0.5, 0], ["Ca", "4e", 0, 0, 0.1651], ["Sb", "4e", 0, 0, 0.3607], ["O", "2a", 0, 0, 0]], "relaxed_in": "r²SCAN+rVV10", "starting_structure": "a measured one from the Crystallography Open Database"}, "ground_state": {"method": "r²SCAN+rVV10", "program": "dft", "energy_above_hull_meV_per_atom": 0, "magnetic_order": "none"}, "notes_on_the_results": {"notes": ["The bands have a gap of 1.07 eV, against a gap of 1.25 eV without spin–orbit coupling.", "Within 0.3 eV of their top, the valence bands have maxima at Γ (one valley, shared by 2 bands).", "The sums count the calculated bands' states within 1.2 eV of the band edges, with BoltzTraP2's limit on the Fermi function's argument (fd._FD_XMAX) set to 60. For the second set, our script finds the mean squared velocity at each energy in bins of 0.005 meV, on up to eight randomly shifted k-meshes.", "BoltzTraP2 interpolated the bands from 262 k-points that symmetry leaves distinct, and misses further points near the edges by about 1 meV. The crystal's lattice planes lie up to 8.1 Å apart, so each k-point near a band edge was put on a line of 12 across the zone, at right angles to those planes. As a check, the sums were repeated with lines of half as many, and with a Fourier series that is smoother from one line to the next, each time with other random shifts. That changes the given tables of Seebeck coefficients and conductivities by 1% or less, with a coefficient's size taken as at least 86 μV/K and at most 500.", "At 900 K and light doping, the undoped crystal's own electrons and holes shrink the second set's values. Those values then hang on the gap.", "The undoped values hang on the gap, and the coefficient above all on the assumption that electrons and holes have the same relaxation time. At 600 and 900 K they hold only for a perfect crystal, since a real one's defects can outnumber so few carriers. At 300 K so few carriers cross the gap that they aren't given."]}, "run_times": {"this_property": ["r²SCAN single point, 2 runs (7 atoms): 6 s (75 k-points) and 7 s (243 k-points) on 4 vCPUs (Intel Xeon Platinum 8488C).", "r²SCAN single point with band energies, 5 runs (7 atoms, 75 k-points): from 4 s (bands at 5 k-points) to 8 s (bands at 55 k-points) on 4 vCPUs, summing to 29 s.", "r²SCAN+SOC single point with band energies, 3 runs (7 atoms, 75 k-points): from 9 s (bands at 30 k-points) to 15 s (bands at 48 k-points) on 16 vCPUs (AMD EPYC), summing to 37 s.", "r²SCAN+SOC single point with band energies, 2 runs (7 atoms, 75 k-points): 18 s (bands at 13 k-points) and 3.0 min (bands at 154 k-points) on 4 vCPUs.", "BoltzTraP2, band interpolation and Boltzmann transport, 3 runs (7 atoms, 9 bands): from 25 s (262 irreducible k-points) to 34 s (196 irreducible k-points) on 4 vCPUs (AMD EPYC), summing to 88 s.", "BoltzTraP2, band interpolation and search for valleys (7 atoms, 9 bands, 114 irreducible k-points): 5 s on 4 vCPUs (Intel Xeon).", "Together these used 32 vCPU-minutes."]}}